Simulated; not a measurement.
{"formula": "Rb4Hf5O12", "space_group": "P-3m1", "property": "refractive index and optical absorption", "method": {"name": "r²SCAN by independent particles, moved to HSE06's gap, without excitons, local fields, phonons or spin–orbit coupling", "program": "dft", "known_error": "In our tests on 54 crystals with direct gaps over 1.2 eV, it missed the refractive index measured below the gap by 3% on average, while Abbe numbers were about a quarter too high, and absorption near the edge was often only half the measured."}, "notes": ["The remaining notes are on the crystal's structure and ground state.", "The gap in r²SCAN is typically 20 to 30% too narrow, by our tests."], "structure": {"cell": {"a": 5.85, "c": 10.396}, "sites": [["Rb", "2c", 0, 0, 0.3324], ["Rb", "2d", "1/3", "2/3", 0.1207], ["Hf", "1a", 0, 0, 0], ["Hf", "2d", "1/3", "2/3", 0.4772], ["Hf", "2d", "1/3", "2/3", 0.7853], ["O", "6i", 0.1655, 0.8345, 0.8793], ["O", "6i", 0.49, 0.51, 0.6218]], "relaxed_in": "r²SCAN", "starting_structure": "a calculated one from the Open Quantum Materials Database"}, "values": {"refractive_index_at_long_wavelengths": 1.92, "electronic_permittivity": 3.69, "refractive_index_at_589_nm": 1.95, "birefringence_at_long_wavelengths": 0.002, "birefringence_at_589_nm": 0.002, "abbe_number": 44, "onset_of_direct_absorption_at_1_per_μm_eV": 5.54, "onset_above_band_gap_eV": 0.32, "onset_of_direct_absorption_at_10_per_μm_eV": 6.15, "direct_absorption_at_589_nm_per_μm": 0, "efficiency_of_an_ideal_solar_cell_0.5_μm_thick_by_direct_absorption_percent": 0.0}, "ground_state": {"method": "r²SCAN", "program": "dft", "energy_above_hull_meV_per_atom": 0, "magnetic_order": "none"}, "notes_on_the_results": {"notes": ["Every transition is moved up by 0.99 eV, which makes the least direct gap 5.22 eV, as in HSE06. That is also its band gap.", "The transition across r²SCAN's least direct gap, at Γ, is forbidden or nearly so: its Kane energy 2|p|²/m is under 0.01 eV. The first transition at that point whose mean Kane energy is 1 eV or more lies 0.90 eV higher.", "Direct absorption that is under 1 per μm, but can still matter in a thick piece, begins at the least direct gap of 5.22 eV.", "Some polarisation reaches 1 per μm at 5.51 eV, and at 5.82 eV all of them do, a spread of 0.30 eV. By axis, it is first reached at 5.51 eV across c and 5.73 eV along c. In between, the strongest absorption falls back to 0.79 per μm, at 5.65 eV.", "Up to 12 eV, the mean ε₂, smoothed by 0.1 eV, has peaks of 2.9 at 6.6 eV, 5.0 at 8.2 eV and 4.3 at 11.4 eV.", "The onsets share the error of HSE06's gap. In our tests on crystals other than halides to which it gave 4 to 6 eV, HSE06 missed 14 measured band gaps by 0.4 eV on average, nearly always too narrow, and 28 edges of absorption by as much, either way."]}, "run_times": {"this_property": ["HSE06 single point with band energies (21 atoms, 36 k-points, bands at 3 k-points): 21 s on 16 vCPUs (AMD EPYC).", "r²SCAN single point with independent-particle optics (21 atoms, 75 k-points, 210 bands, k·p interpolation between the k-points): 86 s on 4 vCPUs (Intel Xeon).", "r²SCAN single point with independent-particle optics (21 atoms, 75 k-points, 1 k-point for the optics, 63 empty bands): 26 s on 4 vCPUs (Intel Xeon).", "Together these used 13 vCPU-minutes."]}}